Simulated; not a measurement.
{"material": "Cd(0001) on HfO₂(001) (baddeleyite structure)", "family": "metal films on oxides and halides", "design": {"metal": "Cd(0001)", "substrate": "HfO2(001)"}, "interface": "Cd(0001) on HfO₂(001) (baddeleyite structure)", "metal_structure": "hcp", "model": "A clean film on a clean face, at 0 K. It is strained to a common cell with at least six of its atoms to a layer, and never to a smaller one or a multiple of that, even where the two lattices match, so it usually meets the face at many different sites. The work of adhesion is the work to part them, or twice the metal's surface energy if that is less. The contact angle follows from it by the Young–Dupré equation.", "method": "r²SCAN+rVV10 with PAW at 450 eV, in the DFT code. The learned potential PET-MAD searched for the face's reconstruction and the film's placing, and DFT relaxed the lowest that it found, with the ceramic's lower half held and the film's outer layers rigid. There is no dipole correction. Each material's crystal and surface energy, and an insulator's band edges, were calculated once beforehand, and aren't among this design's timed runs.", "check_against_measurements": {"summary": "The work of adhesion was compared with published wetting, mostly read at second hand (Harding 1970, Ogino 1973, Li 1992, Gladkikh 2015, and others). Nearly all is of liquid drops, whose works were divided by 0.78, the median ratio of the liquids' measured tensions to the calculated surface energies. On 46 pairs, changes were 0.73 J/m² off, against 0.84 for predicting none, but changes of substrate alone were no better than predicting none, and Fe, Co and Ni on silica came out about 1 J/m² too low. So the least change is supported only for a change of metal. A single contact angle, fitted to all pairs, does better, at 0.60. Pairs that reacted in the laboratory were left out, though some are allowed here, such as Ti on MgO. The angle was not scored, and the height and the barrier are unchecked. Three pairs that were found later, on Y₂O₃ and BaTiO₃, were missed by 0.4 to 0.6 J/m², and leave those figures nearly as they are. Only 16 of the listed crystals were compared, so the rest are unchecked, as are films of Sb, Bi and compounds.", "properties": {"work of adhesion": {"bar": "missed, with an error in a change of 0.73 J/m² where at most 0.45 was allowed, and 73% of signs right where 80% were needed", "least_change_taken_as_resolved": "0.8 J/m²"}}, "failed": {"a work of adhesion's change between two substrates": "an error in a change of 0.68 J/m², against a bar of 0.45 and 0.60 for predicting no change"}}, "work_of_adhesion_J_per_m2": 0.6, "work_to_part_J_per_m2": 0.6, "work_to_part_before_sides_relax_J_per_m2": 0.68, "work_to_part_by_PET_MAD_J_per_m2": 0.34, "contact_angle_degrees": 73, "metal_surface_energy_J_per_m2": 0.46, "ceramic_surface_energy_mean_of_both_faces_J_per_m2": 2.01, "first_layer_above_highest_ceramic_atom_angstrom": 2.3, "first_layer_to_nearest_ceramic_atom": {"Cd–O": {"least_angstrom": 2.36, "mean_angstrom": 2.87}, "Cd–Hf": {"least_angstrom": 3.35, "mean_angstrom": 3.63}}, "area_angstrom2": 79.2, "film_principal_strains": [0.0291, 0.0081], "angle_as_laid_between_film_shortest_in_plane_bond_and_face_shortest_repeat_degrees": 0.0, "k_mesh": [5, 2, 1], "electron_barrier_with_HSE06_edges_eV": 1.46, "ceramic_HSE06_gap_on_its_mesh_eV": 5.71, "barrier_range_over_the_middle_atoms_eV": 0.52, "barrier_definition": "The bulk's HSE06 conduction edge, lined up on the electrostatic potential at the slab's middle atoms, less the slab's r²SCAN+rVV10 Fermi level. The range is the span of those atoms' line-ups. That span is between single sites of a thin, relaxed slab, and isn't the mean's error. In 101 test designs the innermost atoms alone moved the mean by at most about 0.25 eV.", "bulk_HSE06_and_r2SCAN_edges_seconds_on_16_CPUs": 60, "structure_relaxed_by_PET_MAD": {"cell_angstrom": [[0.0, 5.184, 0.0], [-15.277, 0.0, 0.0], [0.0, 0.0, 32.0]], "elements": ["O", "O", "O", "O", "O", "O", "Hf", "Hf", "Hf", "Hf", "Hf", "Hf", "O", "O", "O", "O", "O", "O", "O", "O", "O", "O", "O", "O", "Hf", "Hf", "Hf", "Hf", "Hf", "Hf", "O", "O", "O", "O", "O", "O", "O", "O", "O", "O", "O", "O", "Hf", "Hf", "Hf", "Hf", "Hf", "Hf", "O", "O", "O", "O", "O", "O", "O", "O", "O", "O", "O", "O", "Hf", "Hf", "Hf", "Hf", "Hf", "Hf", "O", "O", "O", "O", "O", "O", "Cd", "Cd", "Cd", "Cd", "Cd", "Cd", "Cd", "Cd", "Cd", "Cd", "Cd", "Cd", "Cd", "Cd", "Cd", "Cd", "Cd", "Cd", "Cd", "Cd", "Cd", "Cd", "Cd", "Cd", "Cd", "Cd", "Cd", "Cd", "Cd", "Cd", "Cd", "Cd", "Cd", "Cd", "Cd", "Cd", "Cd", "Cd", "Cd", "Cd"], "positions_angstrom": [[-8.697, 1.514, 5.5], [-3.605, 1.514, 5.5], [-13.789, 1.514, 5.5], [-6.39, 4.166, 5.854], [-1.298, 4.166, 5.854], [-11.482, 4.166, 5.854], [-9.917, 0.239, 6.414], [-4.824, 0.239, 6.414], [-15.009, 0.239, 6.414], [-7.562, 2.762, 6.657], [-2.47, 2.762, 6.657], [-12.654, 2.762, 6.657], [-6.056, 1.546, 7.155], [-0.964, 1.546, 7.155], [-11.149, 1.546, 7.155], [-9.146, 3.871, 7.583], [-4.054, 3.871, 7.583], [-14.238, 3.871, 7.583], [-8.776, 1.202, 8.057], [-3.684, 1.202, 8.057], [-13.869, 1.202, 8.057], [-6.828, 3.508, 8.587], [-1.736, 3.508, 8.587], [-11.92, 3.508, 8.587], [-5.155, 2.372, 8.974], [-0.063, 2.372, 8.974], [-10.248, 2.372, 8.974], [-8.012, 4.947, 9.362], [-2.92, 4.947, 9.362], [-13.104, 4.947, 9.362], [-6.357, 0.927, 9.732], [-1.264, 0.927, 9.732], [-11.449, 0.927, 9.732], [-9.597, 3.844, 10.377], [-4.505, 3.844, 10.377], [-14.69, 3.844, 10.377], [-9.126, 1.318, 10.728], [-4.032, 1.318, 10.714], [-14.213, 1.316, 10.714], [-7.239, 4.231, 11.24], [-2.145, 4.23, 11.232], [-12.325, 4.223, 11.228], [-5.601, 0.216, 11.61], [-0.512, 0.218, 11.608], [-10.698, 0.21, 11.611], [-8.455, 2.821, 12.006], [-3.36, 2.818, 11.996], [-13.548, 2.816, 11.996], [-6.787, 1.656, 12.44], [-1.701, 1.649, 12.433], [-11.877, 1.646, 12.442], [-9.927, 3.962, 12.957], [-4.84, 3.958, 12.946], [-15.021, 3.961, 12.944], [-9.539, 1.304, 13.506], [-4.447, 1.305, 13.46], [-14.641, 1.304, 13.455], [-7.558, 3.652, 13.866], [-2.448, 3.654, 13.839], [-12.632, 3.666, 13.829], [-6.029, 2.429, 14.289], [-0.945, 2.412, 14.3], [-11.136, 2.424, 14.301], [-8.767, 4.963, 14.638], [-3.643, 4.982, 14.597], [-13.865, 4.959, 14.591], [-7.152, 1.026, 15.204], [-2.095, 1.025, 15.174], [-12.318, 1.051, 15.197], [-4.908, 3.675, 15.506], [-15.079, 3.647, 15.511], [-10.071, 3.698, 15.527], [-15.689, 6.229, 18.26], [-14.203, 8.814, 17.92], [-18.818, 6.203, 18.278], [-17.269, 8.821, 18.356], [-21.912, 6.178, 17.762], [-20.288, 8.77, 17.869], [-24.887, 6.242, 18.332], [-23.287, 8.8, 18.328], [-27.895, 6.248, 17.757], [-26.352, 8.851, 17.906], [-17.228, 7.119, 21.006], [-15.665, 9.721, 20.956], [-20.315, 7.146, 20.92], [-18.788, 9.72, 21.023], [-23.336, 7.119, 20.987], [-21.799, 9.738, 20.936], [-26.434, 7.143, 20.928], [-24.897, 9.714, 20.967], [-14.143, 7.146, 20.911], [-27.926, 9.739, 20.896], [-15.706, 6.236, 23.714], [-14.178, 8.828, 23.714], [-18.761, 6.236, 23.714], [-17.233, 8.828, 23.714], [-21.816, 6.236, 23.714], [-20.289, 8.828, 23.714], [-24.872, 6.236, 23.714], [-23.344, 8.828, 23.714], [-27.927, 6.236, 23.714], [-26.4, 8.828, 23.714], [-17.233, 7.1, 26.5], [-15.706, 9.692, 26.5], [-20.289, 7.1, 26.5], [-18.761, 9.692, 26.5], [-23.344, 7.1, 26.5], [-21.816, 9.692, 26.5], [-26.399, 7.1, 26.5], [-24.872, 9.692, 26.5], [-14.178, 7.1, 26.5], [-27.927, 9.692, 26.5]]}, "structure_relaxed_by_DFT": {"cell_angstrom": [[0.0, 5.184, 0.0], [-15.277, 0.0, 0.0], [0.0, 0.0, 32.0]], "elements": ["O", "O", "O", "O", "O", "O", "Hf", "Hf", "Hf", "Hf", "Hf", "Hf", "O", "O", "O", "O", "O", "O", "O", "O", "O", "O", "O", "O", "Hf", "Hf", "Hf", "Hf", "Hf", "Hf", "O", "O", "O", "O", "O", "O", "O", "O", "O", "O", "O", "O", "Hf", "Hf", "Hf", "Hf", "Hf", "Hf", "O", "O", "O", "O", "O", "O", "O", "O", "O", "O", "O", "O", "Hf", "Hf", "Hf", "Hf", "Hf", "Hf", "O", "O", "O", "O", "O", "O", "Cd", "Cd", "Cd", "Cd", "Cd", "Cd", "Cd", "Cd", "Cd", "Cd", "Cd", "Cd", "Cd", "Cd", "Cd", "Cd", "Cd", "Cd", "Cd", "Cd", "Cd", "Cd", "Cd", "Cd", "Cd", "Cd", "Cd", "Cd", "Cd", "Cd", "Cd", "Cd", "Cd", "Cd", "Cd", "Cd", "Cd", "Cd", "Cd", "Cd"], "positions_angstrom": [[-8.697, 1.514, 5.5], [-3.605, 1.514, 5.5], [-13.789, 1.514, 5.5], [-6.39, 4.166, 5.854], [-1.298, 4.166, 5.854], [-11.482, 4.166, 5.854], [-9.917, 0.239, 6.414], [-4.824, 0.239, 6.414], [-15.009, 0.239, 6.414], [-7.562, 2.762, 6.657], [-2.47, 2.762, 6.657], [-12.654, 2.762, 6.657], [-6.056, 1.546, 7.155], [-0.964, 1.546, 7.155], [-11.149, 1.546, 7.155], [-9.146, 3.871, 7.583], [-4.054, 3.871, 7.583], [-14.238, 3.871, 7.583], [-8.776, 1.202, 8.057], [-3.684, 1.202, 8.057], [-13.869, 1.202, 8.057], [-6.828, 3.508, 8.587], [-1.736, 3.508, 8.587], [-11.92, 3.508, 8.587], [-5.155, 2.372, 8.974], [-0.063, 2.372, 8.974], [-10.248, 2.372, 8.974], [-8.012, 4.947, 9.362], [-2.92, 4.947, 9.362], [-13.104, 4.947, 9.362], [-6.357, 0.927, 9.732], [-1.264, 0.927, 9.732], [-11.449, 0.927, 9.732], [-9.597, 3.844, 10.377], [-4.505, 3.844, 10.377], [-14.69, 3.844, 10.377], [-9.128, 1.328, 10.696], [-4.036, 1.329, 10.682], [-14.215, 1.326, 10.675], [-7.257, 4.264, 11.238], [-2.166, 4.271, 11.234], [-12.342, 4.257, 11.224], [-5.599, 0.236, 11.627], [-0.509, 0.242, 11.621], [-10.692, 0.227, 11.629], [-8.46, 2.834, 12.027], [-3.37, 2.834, 12.017], [-13.553, 2.828, 12.011], [-6.767, 1.705, 12.37], [-1.672, 1.715, 12.349], [-11.858, 1.696, 12.366], [-9.951, 3.972, 12.937], [-4.867, 3.976, 12.927], [-15.044, 3.982, 12.925], [-9.534, 1.299, 13.455], [-4.433, 1.309, 13.415], [-14.631, 1.312, 13.389], [-7.603, 3.634, 13.876], [-2.498, 3.634, 13.851], [-12.673, 3.653, 13.826], [-6.031, 2.438, 14.269], [-0.95, 2.425, 14.269], [-11.141, 2.429, 14.277], [-8.792, 4.973, 14.676], [-3.673, 4.992, 14.639], [-13.893, 4.97, 14.601], [-7.119, 0.984, 15.098], [-2.026, 0.97, 15.053], [-12.3, 1.014, 15.08], [-4.942, 3.643, 15.46], [-15.093, 3.607, 15.469], [-10.109, 3.668, 15.483], [-15.708, 6.19, 17.878], [-14.197, 8.774, 17.712], [-18.791, 6.191, 17.765], [-17.274, 8.787, 17.989], [-21.891, 6.151, 17.51], [-20.322, 8.762, 17.812], [-24.888, 6.205, 17.866], [-23.32, 8.774, 17.957], [-27.929, 6.205, 17.566], [-26.427, 8.802, 17.754], [-17.245, 7.061, 20.556], [-15.672, 9.673, 20.501], [-20.311, 7.097, 20.576], [-18.796, 9.683, 20.574], [-23.35, 7.066, 20.536], [-21.812, 9.701, 20.549], [-26.424, 7.086, 20.536], [-24.903, 9.666, 20.487], [-14.157, 7.1, 20.546], [-27.932, 9.698, 20.57], [-15.712, 6.22, 23.202], [-14.185, 8.812, 23.202], [-18.768, 6.22, 23.202], [-17.24, 8.812, 23.202], [-21.823, 6.22, 23.202], [-20.295, 8.812, 23.202], [-24.878, 6.22, 23.202], [-23.351, 8.812, 23.202], [-27.934, 6.22, 23.202], [-26.406, 8.812, 23.202], [-17.24, 7.084, 25.988], [-15.712, 9.676, 25.988], [-20.295, 7.084, 25.988], [-18.768, 9.676, 25.988], [-23.351, 7.084, 25.988], [-21.823, 9.676, 25.988], [-26.406, 7.084, 25.988], [-24.878, 9.676, 25.988], [-14.184, 7.084, 25.988], [-27.934, 9.676, 25.988]]}, "run_times": ["search of a film's placings with PET-MAD (112 atoms): 59 s on 16 vCPUs (Intel Xeon).", "r²SCAN+rVV10 relaxation of a slab, 5 runs (40 to 112 atoms): 62 to 640 s each on 16 vCPUs (AMD EPYC, Intel Xeon).", "r²SCAN+rVV10 levels of a slab (112 atoms): 124 s on 16 vCPUs (AMD EPYC)."]}